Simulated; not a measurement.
{"formula": "CaGa2MoO6", "space_group": "C2/c", "property": "refractive index and optical absorption", "method": {"name": "r²SCAN+U by independent particles, moved to HSE06's gap, without excitons, local fields, phonons or spin–orbit coupling", "program": "dft", "known_error": "We have no test on magnets, and in our tests on 54 other crystals with direct gaps over 1.2 eV, it missed the refractive index measured below the gap by 3% on average."}, "notes": ["In a magnet one shift for all transitions is crude, and those within an ion's own shell, which colour many such crystals, are missing.", "The onsets share the error of HSE06's gap. In our one test on a magnet of a 4d or 5d metal HSE06's gap was about 2 eV wider than the measured one, and in 44 magnetic insulators of 3d metals it missed by 0.7 eV on average.", "Coordinates of k are in the reciprocal axes of the conventional cell.", "The remaining notes are on the crystal's structure and ground state.", "The gap in r²SCAN+U may be too narrow, but a U on Mo or W can also open a gap in a crystal that is really a metal.", "r²SCAN+U can choose the wrong magnetic order, or give one to a crystal that really has none."], "caution": "Some of these results are doubtful; see the notes after them.", "values": {"refractive_index_at_long_wavelengths": 2.02, "electronic_permittivity": 4.06, "refractive_index_at_589_nm": 2.05, "refractive_index_at_589_nm_by_polarisation": {"at 24° from a": 1.99, "along b": 2.01, "at 33° from c": 2.14}, "birefringence_at_long_wavelengths": 0.184, "birefringence_at_589_nm": 0.15, "abbe_number": null, "onset_of_direct_absorption_at_1_per_μm_eV": 1.97, "onset_above_band_gap_eV": 0.04, "onset_of_direct_absorption_at_10_per_μm_eV": 3.74, "direct_absorption_at_589_nm_per_μm": 0.39, "efficiency_of_an_ideal_solar_cell_0.5_μm_thick_by_direct_absorption_percent": 7.4}, "structure": {"cell": {"a": 9.644, "b": 9.565, "c": 5.421, "beta": 98.72}, "sites": [["Ca", "4e", 0, 0.0893, 0.25], ["Ga", "8f", 0.187, 0.4089, 0.2988], ["Mo", "4e", 0, 0.7227, 0.25], ["O", "8f", 0.1054, 0.2729, 0.0902], ["O", "8f", 0.1214, 0.1125, 0.646], ["O", "8f", 0.139, 0.4242, 0.6224]], "relaxed_in": "r²SCAN+U (U = 2.7 eV on Mo)", "starting_structure": "a calculated one from the Alexandria database"}, "ground_state": {"method": "r²SCAN+U", "program": "dft", "energy_above_hull_meV_per_atom": 57, "magnetic_order": "antiferromagnetic"}, "notes_on_the_results": {"notes": ["Every transition is moved up by 0.35 eV, which makes the least direct gap 1.95 eV, as in HSE06. The band gap in HSE06 is 1.93 eV, and without phonons nothing is absorbed between the two.", "The transition across r²SCAN+U's least direct gap, at the zone-boundary point k = (0, 1, 0), is weak: its Kane energy 2|p|²/m is 0.03 eV, as a mean over polarisations. No transition at that point up to 3.0 eV higher has a mean Kane energy of 1 eV.", "Some polarisation reaches 1 per μm at 1.95 eV, but from 2.49 to 3.46 eV none does, and only at 3.73 eV do they all. The first polarisation lies perpendicular to the ab plane and the last at 17° from a, 73° apart. In between, the strongest absorption falls back to 0.00 per μm, at 2.96 eV.", "Up to 9 eV, the mean ε₂, smoothed by 0.1 eV, has peaks of 1.7 at 4.1 eV, 2.2 at 5.2 eV and 3.9 at 8.3 eV.", "Light of 589 nm lies above the direct gap, so the index there is the real part of a complex one, which we haven't tested and which can change fast with the wavelength. The mean index rises by 0.0242 from 656 to 486 nm, for an Abbe number of 43.6, which doesn't count, since the crystal absorbs at or near those wavelengths.", "Sunlight (AM1.5G) offers 16.3 mA/cm² above the band gap of 1.93 eV, of which a film 500 nm thick on a mirror, with no reflection at its front, absorbs 5.0. With only the radiative loss of a perfect absorber with that gap, a film's efficiency would be 7.4%.", "A weaker band lies below the main absorption, and the onset at 1 per μm may be either's.", "HSE06 can hold up moments and open a false gap in a compound of a 4d or 5d metal that is really a metal, as many ruthenates and molybdates are."]}, "run_times": {"this_property": ["HSE06 single point with band energies, 2 runs (20 atoms, 36 k-points, bands at 4 k-points, spin-polarised): 67 to 84 s each on 16 vCPUs (AMD EPYC).", "PBEsol+U single point, 2 runs (20 atoms, 12 k-points, spin-polarised): 14 to 15 s each on 4 vCPUs (AMD EPYC).", "PBEsol+U search for the lowest filling of the orbitals (20 atoms, 12 k-points, spin-polarised, light settings): 61 s on 4 vCPUs (AMD EPYC).", "r²SCAN+U single point with independent-particle optics (20 atoms, 160 k-points, 80-point k-mesh for the optics, 162 bands, k·p interpolation between the k-points, spin-polarised): 80 s on 16 vCPUs (AMD EPYC).", "r²SCAN+U single point with independent-particle optics (20 atoms, 160 k-points, 1 k-point for the optics, 48 empty bands, spin-polarised): 90 s on 16 vCPUs (AMD EPYC).", "Together these used 92 vCPU-minutes."]}}